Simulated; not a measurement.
{"reaction": "GaH2(nPr) → GaH2 + nPr", "what": "Loss of nPr from dihydrido(propyl)gallium as a radical, in the gas", "ligands": {"nPr": "propyl"}, "about": "Each species is calculated as one uncharged molecule in vacuum, in its lowest form found, whatever its form in a real solid, liquid or vapour. Molecules are chosen to fill series, and some have never been made.", "series": ["Loss of nPr from MH2(nPr) as a radical, in the gas", "Loss of X from GaH2X as a radical, in the gas", "Loss of nPr from Ga(nPr)Z2 as a radical, in the gas"], "method": {"program": "Our DFT code, in Gaussian basis sets, with all electrons and scalar relativity (X2C).", "structures": "Shapes, conformers and spins were searched with the learned potential OrbMol-v2. The lowest few of each spin were then relaxed in PBE0-D3(BJ), which also gave the harmonic vibrations. That used x2c-TZVPPall on C and H, and the energies' basis on other atoms.", "energies": "Single points on those structures, each with a search for lower electronic states, in x2c-TZVPPall (quadruple zeta from K on) with added diffuse functions, and with no counterpoise correction. Open shells are unrestricted, and so is a singlet where that lowers it. Each species has the spin that is lowest in ωB97M-V, which is the main method. ωB97M(2) is a double hybrid.", "CCSD(T)": "On restricted Hartree–Fock orbitals, in x2c-TZVPPall, plus MP2's change on going to x2c-QZVPPall with added diffuse functions. Hf to Hg instead have cc-pwCVTZ-PP and cc-pwCVQZ-PP, with core potentials. The valence is correlated, with any shells just under it, and the rest is frozen. It isn't extrapolated to a complete basis.", "ωB97M-V in PySCF": "A repeat in a second code, PySCF, on the same structures, in def2-TZVPPD, which has core potentials beyond Kr and otherwise no relativity.", "thermal_terms": "An ideal gas at 1 bar, of rigid rotors with PBE0-D3(BJ)'s unscaled harmonic vibrations. The entropy of modes under about 100 cm⁻¹ is damped by Grimme's formula. Only one conformer counts, so entropies and free energies of floppy molecules are rough. All the methods share these terms, and the spin–orbit shift.", "charges_and_bond_orders": "Intrinsic charges and spin populations come from our DFT code's own form of intrinsic atomic orbitals, and bond orders are Wiberg–Mayer indices in similar orbitals.", "spin_orbit_coupling": "Only degenerate radicals' first-order lowering is counted, from their PBE0 orbitals, or for a free atom from our DFT code's built-in PBE atom."}, "check_against_measurements": "This reaction counts as unchecked, as the check had too few cases like it. On 36 measured main-group bond enthalpies (nearly all to H, halogens or alkyls, and none of them to Ga or In), ωB97M-V is off by a mean of 10 kJ/mol (3.1%), and passes the marks that were set beforehand.", "check_of_the_search": "Of 139 random reactions that were searched again, with 2.5 times the effort and other random starts, 0 of 263 species and 2 of 32 saddles came out over 4 kJ/mol lower. The largest fall in a barrier was 41 kJ/mol (13%). The reaction enthalpies moved by a mean of 0.1 kJ/mol (0.04%). That leaves out 1 whose repeat hadn't ended.", "products_less_reactants": {"enthalpy_at_298_K_kJ_per_mol": {"ωB97M-V": 298.7, "PBE0-D3(BJ)": 288.2, "r²SCAN-D4": 274.4, "ωB97M(2)": 305.5, "CCSD(T)": 305.3, "ωB97M-V in PySCF": 300.9}, "agreement": "The 6 values agree on its sign. They span 31 kJ/mol, or 10% of ωB97M-V's.", "its_parts_kJ_per_mol": {"ωB97M-V electronic energy": 314.0, "spin–orbit shift": 0.0, "PBE0-D3(BJ) zero-point energy": -20.5, "heating to 298 K": 5.2}, "PBE0-D3(BJ)_entropy_at_298_K_J_per_mol_K": 167, "ωB97M-V_Gibbs_energy_at_1_bar_kJ_per_mol": {"298 K": 249, "500 K": 215, "700 K": 181}, "D3(BJ)_dispersion's_part_of_PBE0's_value_kJ_per_mol": 7.2}, "the_broken_bond_in_PBE0-D3(BJ)": {"ligand": "nPr", "distances_Å": {"Ga–C": 1.964}, "bond_order": 0.9, "relaxed_force_constant_N_per_m": 225, "ligand's_intrinsic_charge_e": -0.26, "ligand's_Bader_charge_e": -0.39, "electronic_energy_to_part_the_unrelaxed_fragments_kJ_per_mol": 339, "their_relaxation_afterwards_kJ_per_mol": {"the rest": -1, "the ligand": -35}}, "ceilings_on_the_rate": {"method": "A rough ceiling, as no path was searched: the equilibrium constant, times the rate at which the two products would rejoin if every collision of hard spheres 5 Å across did so, and at most kT/h. A barrier to rejoining, a change of spin or the need to line up makes the real rate lower, perhaps by powers of ten. It's the forward rate alone, in the high-pressure limit, so a small molecule at a reactor's pressure can be far slower, and a surface far faster. The rates aren't checked against measurements, and an error of 10 kJ/mol changes one 8-fold at 300 °C. The methods share their entropies, whose error can be tenfold too, and isn't in the spread.", "200 °C": {"log10_of_the_rate_per_s": {"ωB97M-V": -14.3, "PBE0-D3(BJ)": -13.2, "r²SCAN-D4": -11.7, "ωB97M(2)": -15.1, "CCSD(T)": -15.1}, "spread_across_methods_in_powers_of_ten": 3.4, "in_ωB97M-V": {"set_by": "the products' parting", "ΔH_kJ_per_mol": 299, "log10_of_the_prefactor_of_exp(−ΔH/RT)_per_s": 18.6}}, "300 °C": {"log10_of_the_rate_per_s": {"ωB97M-V": -8.6, "PBE0-D3(BJ)": -7.7, "r²SCAN-D4": -6.4, "ωB97M(2)": -9.2, "CCSD(T)": -9.2}, "spread_across_methods_in_powers_of_ten": 2.8, "in_ωB97M-V": {"set_by": "the products' parting", "ΔH_kJ_per_mol": 298, "log10_of_the_prefactor_of_exp(−ΔH/RT)_per_s": 18.6}}, "400 °C": {"log10_of_the_rate_per_s": {"ωB97M-V": -4.6, "PBE0-D3(BJ)": -3.8, "r²SCAN-D4": -2.7, "ωB97M(2)": -5.1, "CCSD(T)": -5.1}, "spread_across_methods_in_powers_of_ten": 2.4, "in_ωB97M-V": {"set_by": "the products' parting", "ΔH_kJ_per_mol": 297, "log10_of_the_prefactor_of_exp(−ΔH/RT)_per_s": 18.5}}}, "species": [{"species": "GaH2(nPr)", "name": "dihydrido(propyl)gallium", "formula": "C3H9Ga", "spin": "singlet", "starts_relaxed": {"by the learned potential": 32, "by DFT, until clearly higher": 3}, "in_PBE0-D3(BJ)": {"bonds_to_the_centre": [{"ligand": "H", "count": 2, "distances_Å": {"Ga–H": 1.56}, "bond_order": 0.94, "relaxed_force_constant_N_per_m": 220, "ligand's_intrinsic_charge_e": -0.16}, {"ligand": "nPr", "count": 1, "distances_Å": {"Ga–C": 1.964}, "bond_order": 0.9, "relaxed_force_constant_N_per_m": 225, "ligand's_intrinsic_charge_e": -0.26}], "angles_degrees": {"C–Ga–H": [120, 121], "H–Ga–H": [119]}, "centre's_charge_e": {"intrinsic": 0.59, "Bader": 1.21}, "dipole_moment_D": 0.91, "highest_filled_level_eV": -7.48, "orbital_gap_eV": 6.13, "zero_point_energy_kJ_per_mol": 278.5, "entropy_at_298_K_J_per_mol_K": 345, "strongest_harmonic_infrared_bands_[cm⁻¹,km/mol]": [[711, 80], [766, 167], [1946, 204], [1956, 229], [3098, 56]], "atoms_Å": "Ga 0.000 0.000 0.000; H -1.354 -0.394 0.667; H 0.820 -1.096 -0.754; C 3.010 1.357 0.801; C 2.136 2.014 -0.253; C 0.651 1.852 0.042; H 2.823 0.279 0.851; H 2.808 1.774 1.791; H 4.073 1.493 0.592; H 2.370 1.585 -1.233; H 2.394 3.077 -0.321; H 0.398 2.292 1.012; H 0.044 2.399 -0.691"}}, {"species": "GaH2", "name": "gallium dihydride", "formula": "H2Ga", "spin": "doublet", "⟨S²⟩_in_ωB97M-V": 0.752, "starts_relaxed": {"by the learned potential": 8, "by DFT, until clearly higher": 3}, "in_PBE0-D3(BJ)": {"bonds_to_the_centre": [{"ligand": "H", "count": 2, "distances_Å": {"Ga–H": 1.58}, "bond_order": 0.95, "relaxed_force_constant_N_per_m": 196, "ligand's_intrinsic_charge_e": -0.14}], "angles_degrees": {"H–Ga–H": [121]}, "centre's_charge_e": {"intrinsic": 0.29, "Bader": 0.75}, "centre's_intrinsic_spin_population": 0.84, "dipole_moment_D": 0.19, "highest_filled_level_eV": -5.59, "orbital_gap_eV": 3.2, "zero_point_energy_kJ_per_mol": 26.4, "entropy_at_298_K_J_per_mol_K": 225, "strongest_harmonic_infrared_bands_[cm⁻¹,km/mol]": [[737, 116], [1803, 93], [1872, 370]], "atoms_Å": "Ga 0.000 0.000 0.000; H -1.482 -0.367 0.408; H 0.833 -0.936 -0.963"}}, {"species": "nPr", "name": "propyl radical", "formula": "C3H7", "smiles": "[CH2]CC", "spin": "doublet", "⟨S²⟩_in_ωB97M-V": 0.753}], "run_times": ["search over shapes, conformers and spins, with the learned potential OrbMol-v2, 3 runs (3 to 13 atoms): 20 to 98 s each on 4 vCPUs (AMD EPYC, Intel Xeon).", "PBE0-D3(BJ) relaxations and vibrations, in our DFT code, 3 runs (3 to 13 atoms): 15 to 218 s each on 4 vCPUs (AMD EPYC).", "single points in four functionals, with PBE0's charges and bond orders, in our DFT code, 3 runs (3 to 13 atoms): 19 to 88 s each on 4 vCPUs (AMD EPYC).", "CCSD(T) in a triple-zeta basis, and MP2 in a quadruple-zeta one, in our DFT code (13 atoms): 46 s on 16 vCPUs (AMD EPYC).", "CCSD(T) in a triple-zeta basis, and MP2 in a quadruple-zeta one, in our DFT code (3 atoms): 11 s on 4 vCPUs (AMD EPYC).", "CCSD(T) in a triple-zeta basis, and MP2 in a quadruple-zeta one, in our DFT code (10 atoms): 22 s on 8 vCPUs (AMD EPYC).", "PBE0-D3(BJ) single points of the two unrelaxed fragments, in our DFT code (3 atoms): 8 s on 4 vCPUs (AMD EPYC)."]}